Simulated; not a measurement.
{"reaction": "AlMe3 + HF → AlMe2F + CH4", "what": "Exchange of Me in trimethylaluminium (TMA) with HF, in the gas", "ligands": {"Me": "methyl"}, "about": "Each species is calculated as one uncharged molecule in vacuum, in its lowest form found, whatever its form in a real solid, liquid or vapour. Molecules are chosen to fill series, and some have never been made.", "series": ["Exchange of Me in MMe3 with HF, in the gas", "Exchange of X in AlMe2X with HF, in the gas", "Exchange of X in AlX3 with HF, in the gas", "Exchange of Me in AlMe2Z with HF, in the gas", "Exchange of Me in AlMe3 with a co-reactant, in the gas"], "method": {"program": "The DFT code, in Gaussian basis sets, with all electrons and scalar relativity (X2C).", "structures": "Shapes, conformers and spins were searched with the learned potential OrbMol-v2. The lowest few of each spin were then relaxed in PBE0-D3(BJ), which also gave the harmonic vibrations. That used x2c-TZVPPall on C and H, and the energies' basis on other atoms.", "energies": "Single points on those structures, each with a search for lower electronic states, in x2c-TZVPPall (quadruple zeta from K on) with added diffuse functions, and with no counterpoise correction. Open shells are unrestricted, and so is a singlet where that lowers it. Each species has the spin that is lowest in ωB97M-V, which is the main method. ωB97M(2) is a double hybrid.", "CCSD(T)": "On restricted Hartree–Fock orbitals, in x2c-TZVPPall, plus MP2's change on going to x2c-QZVPPall with added diffuse functions. Hf to Hg instead have cc-pwCVTZ-PP and cc-pwCVQZ-PP, with core potentials. The valence is correlated, with any shells just under it, and the rest is frozen. It isn't extrapolated to a complete basis.", "thermal_terms": "An ideal gas at 1 bar, of rigid rotors with PBE0-D3(BJ)'s unscaled harmonic vibrations. The entropy of modes under about 100 cm⁻¹ is damped by Grimme's formula. Only one conformer counts, so entropies and free energies of floppy molecules are rough. All the methods share these terms, and the spin–orbit shift.", "charges_and_bond_orders": "Intrinsic charges and spin populations come from the DFT code's own form of intrinsic atomic orbitals, and bond orders are Wiberg–Mayer indices in similar orbitals.", "spin_orbit_coupling": "Only degenerate radicals' first-order lowering is counted, from their PBE0 orbitals, or for a free atom from the DFT code's built-in PBE atom."}, "check_against_measurements": "On 30 measured exchange enthalpies (nearly all the mean, per ligand, of replacing all of a centre's halides, methyls or hydrides with HF or water), ωB97M-V is off by a mean of 5 kJ/mol (11%), and passes the marks that were set beforehand. Its changes between like molecules are 19% off, and 58 of the 58 clear ones have the right sign. The other methods' mean errors are PBE0-D3(BJ) 15% on 32, r²SCAN-D4 10% on 32, ωB97M(2) 9.7%, CCSD(T) 7.6%. Cases that the two ωB97M functionals were probably fitted to don't count for those.", "check_of_the_search": "Of 139 random reactions that were searched again, with 2.5 times the effort and other random starts, 0 of 263 species and 2 of 32 saddles came out over 4 kJ/mol lower. The largest fall in a barrier was 41 kJ/mol (13%). The reaction enthalpies moved by a mean of 0.1 kJ/mol (0.04%). That leaves out 1 whose repeat hadn't ended.", "products_less_reactants": {"enthalpy_at_298_K_kJ_per_mol": {"ωB97M-V": -195.6, "PBE0-D3(BJ)": -188.4, "r²SCAN-D4": -201.0, "ωB97M(2)": -196.8, "CCSD(T)": -198.4}, "agreement": "The 5 values agree on its sign. They span 13 kJ/mol, or 6% of ωB97M-V's.", "its_parts_kJ_per_mol": {"ωB97M-V electronic energy": -200.8, "spin–orbit shift": 0.0, "PBE0-D3(BJ) zero-point energy": 7.5, "heating to 298 K": -2.3}, "PBE0-D3(BJ)_entropy_at_298_K_J_per_mol_K": 2, "ωB97M-V_Gibbs_energy_at_1_bar_kJ_per_mol": {"298 K": -196, "500 K": -197, "700 K": -197}, "D3(BJ)_dispersion's_part_of_PBE0's_value_kJ_per_mol": 3.4}, "barrier": {"path": "One step, in the reactant's spin, in which one molecule of the co-reactant binds to the centre, and passes a hydrogen to the leaving ligand's donor atom. No other mechanism was searched, and one may be faster. Any complex of the two reactants isn't calculated here. Where a Lewis acid meets a base such as NH3 or H2O, the barrier from their complex can be higher by 100 kJ/mol or more.", "search": "It's the lowest found in 16 tries with the learned potential OrbMol-v2, refined in PBE0-D3(BJ). Only the potential's own saddle, which lies close by, was followed downhill to both sides.", "check_against_measurements": "This kind of step is unchecked, as the check had no such case. A check on 9 measured activation energies (of β-hydride elimination from alkyls of B, Al and Ga, and of the decay of SiH4, Si2H6 and GeH4) missed its marks, as only 5 gave a saddle in PBE0. With ωB97M-V added for such saddles, 9 of the same cases give one, and ωB97M-V is off by a mean of 10 kJ/mol (6.3%), and most on Si2H6, whose saddle lies under its products. Its changes between like molecules are 83% off, and too few are clear for a verdict.", "notes": ["The saddle lies below the separate reactants, which first bind to each other."], "from_the_separate_reactants_to_the_saddle_without_tunnelling": {"enthalpy_at_298_K_kJ_per_mol": {"ωB97M-V": -27.7, "PBE0-D3(BJ)": -31.7, "r²SCAN-D4": -40.9, "ωB97M(2)": -22.8, "CCSD(T)": -22.0}, "agreement": "The 5 values agree on its sign. They span 19 kJ/mol, or 68% of ωB97M-V's.", "its_parts_kJ_per_mol": {"ωB97M-V electronic energy": -25.8, "spin–orbit shift": 0.0, "PBE0-D3(BJ) zero-point energy": 4.1, "heating to 298 K": -5.9}, "PBE0-D3(BJ)_entropy_at_298_K_J_per_mol_K": -140, "ωB97M-V_Gibbs_energy_at_1_bar_kJ_per_mol": {"298 K": 14, "500 K": 42, "700 K": 71}, "D3(BJ)_dispersion's_part_of_PBE0's_value_kJ_per_mol": -5.0}, "saddle_in_PBE0-D3(BJ)": {"imaginary_wavenumber_cm⁻¹": 324, "breaking": [{"bond": "F–H", "length_Å": 1.021, "order": 0.52}, {"bond": "Al–C", "length_Å": 2.062, "order": 0.59}], "forming": [{"bond": "C–H", "length_Å": 1.657, "order": 0.2}, {"bond": "Al–F", "length_Å": 2.004, "order": 0.26}], "moving_hydrogen's_intrinsic_charge_e": 0.44, "centre's_intrinsic_charge_e": 1.21, "atoms_Å": "Al 0.000 0.000 0.000; C -1.928 -0.688 0.246; H -1.795 -1.770 0.334; H -2.809 -0.590 -0.409; H -2.262 -0.297 1.210; C 0.521 1.432 1.218; H -0.269 2.176 1.347; H 1.415 1.955 0.868; H 0.757 1.037 2.211; C 1.260 -1.304 -0.719; H 1.609 -1.986 0.063; H 0.820 -1.918 -1.508; H 2.150 -0.821 -1.133; F -0.913 0.851 -1.568; H -1.590 0.293 -1.046"}}, "rates": {"method": "Transition-state theory for this one path, with no tunnelling or recrossing, for a free precursor molecule in 100 Pa of the co-reactant. It's capped where the step or its reverse would outrun the collisions of hard spheres 5 Å across. Where the two bind by over about 90 kJ/mol, most of the precursor can be held as their complex, and reacts more slowly than this. It's the forward rate alone, in the high-pressure limit, so a small molecule at a reactor's pressure can be far slower, and a surface far faster. The rates aren't checked against measurements, and an error of 10 kJ/mol changes one 8-fold at 300 °C. The methods share their entropies, whose error can be tenfold too, and isn't in the spread.", "200 °C": {"log10_of_the_rate_per_s": {"ωB97M-V": 5.7, "PBE0-D3(BJ)": 6.2, "r²SCAN-D4": 7.0, "ωB97M(2)": 5.2, "CCSD(T)": 5.1}, "spread_across_methods_in_powers_of_ten": 1.9, "at the cap that the reactants' meeting sets": ["r²SCAN-D4"], "in_ωB97M-V": {"set_by": "the saddle", "ΔH_kJ_per_mol": -29, "log10_of_the_prefactor_of_exp(−ΔH/RT)_per_s": 2.6}}, "300 °C": {"log10_of_the_rate_per_s": {"ωB97M-V": 5.3, "PBE0-D3(BJ)": 5.6, "r²SCAN-D4": 6.5, "ωB97M(2)": 4.8, "CCSD(T)": 4.8}, "spread_across_methods_in_powers_of_ten": 1.7, "in_ωB97M-V": {"set_by": "the saddle", "ΔH_kJ_per_mol": -29, "log10_of_the_prefactor_of_exp(−ΔH/RT)_per_s": 2.6}}, "400 °C": {"log10_of_the_rate_per_s": {"ωB97M-V": 5.0, "PBE0-D3(BJ)": 5.3, "r²SCAN-D4": 6.0, "ωB97M(2)": 4.6, "CCSD(T)": 4.5}, "spread_across_methods_in_powers_of_ten": 1.5, "in_ωB97M-V": {"set_by": "the saddle", "ΔH_kJ_per_mol": -29, "log10_of_the_prefactor_of_exp(−ΔH/RT)_per_s": 2.7}}}, "species": [{"species": "AlMe3", "name": "trimethylaluminium (TMA)", "formula": "C3H9Al", "spin": "singlet", "starts_relaxed": {"by the learned potential": 16, "by DFT, until clearly higher": 1}, "in_PBE0-D3(BJ)": {"bonds_to_the_centre": [{"ligand": "Me", "count": 3, "distances_Å": {"Al–C": 1.957}, "bond_order": 0.82, "relaxed_force_constant_N_per_m": 226, "ligand's_intrinsic_charge_e": -0.39}], "angles_degrees": {"C–Al–C": [119, 120, 121]}, "centre's_charge_e": {"intrinsic": 1.19, "Bader": 2.3}, "dipole_moment_D": 0.01, "highest_filled_level_eV": -7.54, "orbital_gap_eV": 7.11, "zero_point_energy_kJ_per_mol": 277.2, "entropy_at_298_K_J_per_mol_K": 356, "strongest_harmonic_infrared_bands_[cm⁻¹,km/mol]": [[710, 88], [755, 318], [1215, 91], [3097, 34], [3124, 45]], "atoms_Å": "Al 0.000 0.000 0.000; C -1.890 -0.506 -0.038; H -2.042 -1.444 0.507; H -2.235 -0.693 -1.060; H -2.550 0.240 0.410; C 0.627 1.535 1.042; H -0.177 2.063 1.559; H 1.144 2.259 0.404; H 1.358 1.224 1.796; C 1.309 -1.064 -0.994; H 1.976 -1.596 -0.306; H 0.851 -1.812 -1.645; H 1.955 -0.432 -1.612"}}, {"species": "HF", "name": "hydrogen fluoride", "formula": "HF", "smiles": "F", "spin": "singlet"}, {"species": "AlMe2F", "name": "fluorodimethylaluminium", "formula": "C2H6AlF", "spin": "singlet", "starts_relaxed": {"by the learned potential": 16, "by DFT, until clearly higher": 1}, "in_PBE0-D3(BJ)": {"bonds_to_the_centre": [{"ligand": "Me", "count": 2, "distances_Å": {"Al–C": 1.942}, "bond_order": 0.82, "relaxed_force_constant_N_per_m": 238, "ligand's_intrinsic_charge_e": -0.39}, {"ligand": "F", "count": 1, "distances_Å": {"Al–F": 1.659}, "bond_order": 0.66, "relaxed_force_constant_N_per_m": 427, "ligand's_intrinsic_charge_e": -0.61}], "angles_degrees": {"C–Al–C": [127], "C–Al–F": [116, 117]}, "centre's_charge_e": {"intrinsic": 1.38, "Bader": 2.37}, "dipole_moment_D": 1.95, "highest_filled_level_eV": -7.94, "orbital_gap_eV": 7.37, "zero_point_energy_kJ_per_mol": 192.0, "entropy_at_298_K_J_per_mol_K": 345, "strongest_harmonic_infrared_bands_[cm⁻¹,km/mol]": [[213, 22], [696, 85], [729, 139], [846, 193], [1222, 54]], "atoms_Å": "Al 0.000 0.000 0.000; C -1.895 0.129 -0.402; H -2.464 -0.635 0.134; H -2.076 -0.039 -1.468; H -2.312 1.106 -0.149; C 1.194 1.463 0.452; H 0.687 2.243 1.025; H 1.573 1.937 -0.460; H 2.062 1.124 1.020; F 0.666 -1.518 -0.082"}}, {"species": "CH4", "name": "methane", "formula": "CH4", "smiles": "C", "spin": "singlet"}], "run_times": ["search over shapes, conformers and spins, with the learned potential OrbMol-v2, 4 runs (2 to 13 atoms): 10 to 26 s each on 4 vCPUs (AMD EPYC, Intel Xeon).", "PBE0-D3(BJ) relaxations and vibrations, in the DFT code, 4 runs (2 to 13 atoms): 4 to 23 s each on 4 vCPUs (AMD EPYC).", "single points in four functionals, with PBE0's charges and bond orders, in the DFT code, 5 runs (2 to 15 atoms): 9 to 45 s each on 4 vCPUs (AMD EPYC).", "CCSD(T) in a triple-zeta basis, and MP2 in a quadruple-zeta one, in the DFT code, 2 runs (13 to 15 atoms): 12 to 30 s each on 16 vCPUs (AMD EPYC).", "CCSD(T) in a triple-zeta basis, and MP2 in a quadruple-zeta one, in the DFT code, 2 runs (2 to 5 atoms): 3 to 5 s each on 4 vCPUs (AMD EPYC).", "CCSD(T) in a triple-zeta basis, and MP2 in a quadruple-zeta one, in the DFT code (10 atoms): 12 s on 8 vCPUs (AMD EPYC).", "search for the saddle point, with the learned potential OrbMol-v2 (15 atoms): 106 s on 4 vCPUs (Intel Xeon).", "PBE0-D3(BJ) saddle search and vibrations, in the DFT code (15 atoms): 39 s on 4 vCPUs (AMD EPYC)."]}